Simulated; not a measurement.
{"formula": "Mg8Rh2Au", "space_group": "C2/m", "property": "Mössbauer parameters", "of": {"nucleus": "197Au"}, "method": {"name": "r²SCAN", "program": "dft", "known_error": "Those of linear gold(I) were 11 to 38% too small, and those of square-planar gold(III) up to 1.9 mm/s off, most of all where the measured one is near zero."}, "notes": ["Spin–orbit coupling is left out, which can move the gradients at and beside Au. In our tests it moved some heavy elements' by next to nothing, and Bi's in Bi₂Se₃ by over half.", "Where the asymmetry is near 1, the signs and Vzz's axis say little.", "The line was fitted to shifts from −1.47 to +2.45 mm/s, so one outside that range may be further off."], "values": {"sites": {"Au": {"isomer_shift_mm_per_s": null, "quadrupole_splitting_mm_per_s": -1.63, "Vzz_1e21_V_per_m2": -13.6, "asymmetry": 0.91, "Vzz_axis": "at 43° to its shortest bond (to Mg)"}}}, "structure": {"cell": {"a": 14.421, "b": 4.438, "c": 6.723, "beta": 112.88}, "sites": [["Mg", "4i", 0.1193, 0, 0.4507], ["Mg", "4i", 0.1751, 0, 0.9194], ["Mg", "4i", 0.3357, 0, 0.7726], ["Mg", "4i", 0.4653, 0, 0.2636], ["Rh", "4i", 0.2951, 0, 0.3449], ["Au", "2a", 0, 0, 0]], "relaxed_in": "r²SCAN", "starting_structure": "a calculated one from the Alexandria database"}, "ground_state": {"method": "r²SCAN", "program": "dft", "energy_above_hull_meV_per_atom": 26, "magnetic_order": "none"}, "notes_on_the_results": {"notes": ["The parameters are for atoms at rest. Velocities are for the γ ray of 77.3 keV. The splitting has the sign of eQVzz, for the ground level's tabulated quadrupole moment Q of +547 mb (Stone, IAEA, INDC(NDS)-0833, 2021).", "At Au the isomer shift comes out as +4.94 mm/s.", "By Löwdin's projections in the DFT code, Au's d orbitals hold 9.82 electrons, and dxy + dx²−y² − (dxz + dyz)/2 − dz² is +0.01, with z along the axis of Vzz. These counts move charge from anions to cations, so they compare only between sites with like neighbours, and to about 0.03 electron. A positive imbalance makes Vzz more positive, but uneven p orbitals, which aren't counted, often outweigh it.", "The isomer shift is against a source in Pt, from the density at the nucleus by a straight line that is fitted to the measured shifts of 12 sites. It misses those by nearly a fifth of their range, so the shift isn't given as a value."]}, "run_times": {"this_property": ["r²SCAN single point with electric field gradients (11 atoms, 1,024 k-points): 2.6 min on 4 vCPUs (Intel Xeon).", "r²SCAN single point with electric field gradients on a coarser k-mesh as a check (11 atoms, 432 k-points): 1.7 min on 4 vCPUs (Intel Xeon).", "r²SCAN single point (11 atoms, 432 k-points): 14 s on 16 vCPUs (AMD EPYC).", "Together these used 21 vCPU-minutes."]}}